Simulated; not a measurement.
{"formula": "Hf4CoNi", "space_group": "I422", "property": "relaxed structure and formation energy", "method": {"name": "r²SCAN", "program": "dft", "known_error": "On magnetic metals in our tests, it missed measured formation enthalpies by 0.08 eV per atom and volumes by 2% on average. Its competing phases and elements may have used any of our builds. Put on one zero, their energies agreed within 0.13 meV per atom in nine of ten, but about one magnetic run in fifty ended in another state."}, "notes": ["A learned potential took the relaxation's first steps, and DFT finished it. No distortion of lower symmetry was looked for, except any that an order of spins or orbitals brings, so the crystal may be unstable against one.", "The values with spin–orbit coupling rest on a further run, with no atom moved and the spins started along c. All the others leave it out.", "The hull is built from a list of measured and predicted phases of these elements, in the same method. Most of those were relaxed by a learned potential and then loosely by DFT, which in a few left the potential's cell as it was.", "In our tests the cohesive energies of 22 transition metals missed by 0.4 eV per atom on average, and a compound carries its elements' errors in proportion.", "The states at the Fermi level are averaged over about 0.1 eV.", "The formation energy is relative to hcp Hf, ferromagnetic fcc Co (lower in r²SCAN than its usual form) and ferromagnetic fcc Ni.", "Our list of phases has no other structure of this formula, so none was compared.", "r²SCAN puts the magnetic metals Cr, Fe and Co too low in energy beside many of their compounds, so one that has been made can seem unstable, most of all where that element is among its competing phases. In our tests, the formation energies of CoSb, Co₂P, Zr₂Co, HfCo₂, FeGe, FeSi and Cr₃Si lay about 0.1 to 0.2 eV per atom above measured ones, but those of Pt's alloys with Cr or Fe (CrPt₃, FePt, FePt₃ and Fe₃Pt) lay about as far below.", "r²SCAN can give a metal moments that are too large, or that the real one lacks, and can choose the wrong order."], "caution": "Some of these results are doubtful; see the notes after them.", "values": {"formation_energy_eV_per_atom": -0.257, "energy_above_hull_meV_per_atom": 47, "cohesive_energy_eV_per_atom": 6.06, "band_gap_eV": 0.0, "states_at_fermi_level_per_eV_per_atom": 0.64, "unenhanced_sommerfeld_coefficient_mJ_per_K2_per_mol_of_atoms": 1.5, "density_g_per_cm3": 12.87, "volume_Å3_per_atom": 17.89, "magnetic_order": "ferromagnetic", "kind_of_order_is_decided_in_this_method": false, "net_moment_μB_per_formula_unit": 1.06, "formation_energy_with_spin_orbit_eV_per_atom": -0.265, "band_gap_with_spin_orbit_eV": 0.0, "states_at_fermi_level_with_spin_orbit_per_eV_per_atom": 0.66, "dimensions_of_bonding": 3, "is_polar": false, "nearest_neighbours_Å": {"Hf–Co": 2.7, "Hf–Ni": 2.7}, "neighbours": {"Hf": "2 Co at 2.70 Å, 2 Ni at 2.70 Å and 11 Hf (3 at 3.05, 4 at 3.29 and 4 at 3.47 Å)", "Co": "8 Hf at 2.70 Å and 2 Ni at 2.71 Å", "Ni": "8 Hf at 2.70 Å and 2 Co at 2.71 Å"}, "lowest_mixture_of_other_formulas": [{"formula": "HfCo", "space_group": "Pm-3m", "share_of_atoms": 0.333, "formation_energy_eV_per_atom": -0.412, "structure_is_from": "the Materials Project"}, {"formula": "HfNi", "space_group": "Cmcm", "share_of_atoms": 0.333, "formation_energy_eV_per_atom": -0.5, "structure_is_from": "the Materials Project"}, {"formula": "Hf", "share_of_atoms": 0.333}], "energy_above_that_mixture_meV_per_atom": 47}, "structure": {"cell": {"a": 6.288, "c": 5.429}, "sites": [["Hf", "8j", 0.1717, 0.6717, 0.25], ["Co", "2a", 0, 0, 0], ["Ni", "2b", 0, 0, 0.5]], "relaxed_in": "r²SCAN", "before_relaxation": {"source": "a calculated one from the Alexandria database", "space_group": "I422", "cell": {"a": 6.336, "c": 5.365}, "sites": [["Hf", "8j", 0.169, 0.669, 0.25], ["Co", "2a", 0, 0, 0], ["Ni", "2b", 0, 0, 0.5]]}}, "notes_on_the_results": {"notes": ["The relaxed crystal is itself among the listed phases, one from Alexandria.", "The magnetic order is undecided, since the lowest states are too close to rank with confidence."]}, "run_times": {"relaxation_and_ground_state": ["The learned potential PET-OMat, first guess at the structure, which DFT may not use (6 atoms): 13 s on 4 vCPUs (AMD EPYC).", "r²SCAN single point, 9 runs: from 10 s (6 atoms, 7×7×7 k-mesh, light settings) to 54 s (12 atoms, 144 k-points, spin-polarised, light settings) on 4 vCPUs (AMD EPYC), summing to 4.1 min.", "r²SCAN single point, 5 runs (spin-polarised): from 32 s (24 atoms, 72 k-points, light settings) to 61 s (12 atoms, 384 k-points) on 16 vCPUs (AMD EPYC), summing to 3.7 min.", "r²SCAN relaxation, 3 runs (spin-polarised): from 22 s (6 atoms, 7×7×7 k-mesh, 6 steps) to 98 s (12 atoms, 384 k-points, 5 steps) on 16 vCPUs (AMD EPYC), summing to 2.5 min.", "r²SCAN single point with band energies (6 atoms, 768 k-points, bands at 197 k-points, spin-polarised): 30 s on 16 vCPUs (AMD EPYC).", "r²SCAN single point with density of states (6 atoms, 192 k-points, 1,536-point k-mesh for the density of states, spin-polarised): 39 s on 4 vCPUs (AMD EPYC).", "r²SCAN+SOC single point with density of states (6 atoms, 192 k-points, 1,536-point k-mesh for the density of states): 45 s on 16 vCPUs (AMD EPYC).", "Together these used 2.3 vCPU-hours."]}}